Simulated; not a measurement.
{"material": "Os(0001) on SrHfO₃(001) (orthorhombic perovskite structure)", "family": "metal films on oxides and halides", "design": {"metal": "Os(0001)", "substrate": "SrHfO3(001)"}, "interface": "Os(0001) on SrHfO₃(001) (orthorhombic perovskite structure)", "metal_structure": "hcp", "model": "A clean film on a clean face, at 0 K. It is strained to a common cell with at least six of its atoms to a layer, and never to a smaller one or a multiple of that, even where the two lattices match, so it usually meets the face at many different sites. The work of adhesion is the work to part them, or twice the metal's surface energy if that is less. The contact angle follows from it by the Young–Dupré equation.", "method": "r²SCAN+rVV10 with PAW at 450 eV, in the DFT code. The learned potential PET-MAD searched for the face's reconstruction and the film's placing, and DFT relaxed the lowest that it found, with the ceramic's lower half held and the film's outer layers rigid. There is no dipole correction. Each material's crystal and surface energy, and an insulator's band edges, were calculated once beforehand, and aren't among this design's timed runs.", "check_against_measurements": {"summary": "The work of adhesion was compared with published wetting, mostly read at second hand (Harding 1970, Ogino 1973, Li 1992, Gladkikh 2015, and others). Nearly all is of liquid drops, whose works were divided by 0.78, the median ratio of the liquids' measured tensions to the calculated surface energies. On 46 pairs, changes were 0.73 J/m² off, against 0.84 for predicting none, but changes of substrate alone were no better than predicting none, and Fe, Co and Ni on silica came out about 1 J/m² too low. So the least change is supported only for a change of metal. A single contact angle, fitted to all pairs, does better, at 0.60. Pairs that reacted in the laboratory were left out, though some are allowed here, such as Ti on MgO. The angle was not scored, and the height and the barrier are unchecked. Three pairs that were found later, on Y₂O₃ and BaTiO₃, were missed by 0.4 to 0.6 J/m², and leave those figures nearly as they are. Only 16 of the listed crystals were compared, so the rest are unchecked, as are films of Sb, Bi and compounds.", "properties": {"work of adhesion": {"bar": "missed, with an error in a change of 0.73 J/m² where at most 0.45 was allowed, and 73% of signs right where 80% were needed", "least_change_taken_as_resolved": "0.8 J/m²"}}, "failed": {"a work of adhesion's change between two substrates": "an error in a change of 0.68 J/m², against a bar of 0.45 and 0.60 for predicting no change"}}, "known_limit": "The work to part is the strained film's, while the metal's surface energy is the unstrained one. The contact angle, the cap on the work of adhesion and any interface energy therefore mix the two, and may be biased where the strain changes the film's area by over 5%, as it does in this cell. The size of that bias wasn't calculated.", "work_of_adhesion_J_per_m2": 1.79, "work_to_part_J_per_m2": 1.79, "work_to_part_before_sides_relax_J_per_m2": 2.58, "work_to_part_by_PET_MAD_J_per_m2": 1.27, "given_back_as_sides_relax_J_per_m2": {"film": 0.14, "ceramic": 0.65}, "contact_angle_degrees": 121, "metal_surface_energy_J_per_m2": 3.64, "ceramic_surface_energy_mean_of_both_faces_J_per_m2": 1.63, "first_layer_above_highest_ceramic_atom_angstrom": 1.69, "first_layer_to_nearest_ceramic_atom": {"Os–O": {"least_angstrom": 2.01, "mean_angstrom": 2.59, "film_atoms": 20, "film_atoms_near_the_least": 11, "near_means_within_angstrom": 0.35}, "Os–Sr": {"least_angstrom": 3.09, "mean_angstrom": 3.56, "film_atoms": 20, "film_atoms_near_the_least": 9, "near_means_within_angstrom": 0.35}, "Os–Hf": {"least_angstrom": 2.89, "mean_angstrom": 3.41, "film_atoms": 20, "film_atoms_near_the_least": 8, "near_means_within_angstrom": 0.35}}, "in_the_top_angstrom_of_a_cell_of_the_bare_face": "4 O, 2 Sr and 2 Hf", "area_angstrom2": 141.2, "film_principal_strains": [0.0558, 0.0355], "angle_as_laid_between_film_shortest_in_plane_bond_and_face_shortest_repeat_degrees": 25.1, "k_mesh": [3, 2, 1], "electron_barrier_with_HSE06_edges_eV": 2.16, "ceramic_HSE06_gap_on_its_mesh_eV": 5.88, "barrier_range_over_the_middle_atoms_eV": 0.45, "barrier_definition": "The bulk's HSE06 conduction edge, lined up on the electrostatic potential at the slab's middle atoms, less the slab's r²SCAN+rVV10 Fermi level. The range is the span of those atoms' line-ups. That span is between single sites of a thin, relaxed slab, and isn't the mean's error. In 173 test designs the innermost atoms alone moved the mean by at most about 0.25 eV.", "bulk_HSE06_and_r2SCAN_edges_seconds_on_16_CPUs": 79, "crystals": ["SrHfO₃ is indexed in Pnma, with a = 5.781 Å, b = 8.139 Å, c = 5.754 Å, as DFT relaxed it. It started from the Materials Project's entry mp-3378, which PET-MAD relaxed first."], "structure_relaxed_by_PET_MAD": {"cell_angstrom": [[5.781, 8.139, 0.0], [-11.562, 8.139, 0.0], [0.0, 0.0, 29.759]], "elements": ["O", "O", "O", "O", "O", "O", "O", "O", "O", "Sr", "Sr", "Sr", "Hf", "Hf", "Hf", "Hf", "Hf", "Hf", "Sr", "Sr", "Sr", "O", "O", "O", "O", "O", "O", "O", "O", "O", "O", "O", "O", "O", "O", "O", "O", "O", "O", "Sr", "Sr", "Sr", "Hf", "Hf", "Hf", "Hf", "Hf", "Hf", "Sr", "Sr", "Sr", "O", "O", "O", "O", "O", "O", "O", "O", "O", "O", "O", "O", "O", "O", "O", "O", "O", "O", "Sr", "Sr", "Sr", "Hf", "Hf", "Hf", "Hf", "Hf", "Hf", "Sr", "Sr", "Sr", "O", "O", "O", "O", "O", "O", "O", "O", "O", "O", "O", "O", "O", "O", "O", "O", "O", "O", "Sr", "Sr", "Sr", "Hf", "Hf", "Hf", "Hf", "Hf", "Hf", "Sr", "Sr", "Sr", "O", "O", "O", "O", "O", "O", "O", "O", "O", "Os", "Os", "Os", "Os", "Os", "Os", "Os", "Os", "Os", "Os", "Os", "Os", "Os", "Os", "Os", "Os", "Os", "Os", "Os", "Os", "Os", "Os", "Os", "Os", "Os", "Os", "Os", "Os", "Os", "Os", "Os", "Os", "Os", "Os", "Os", "Os", "Os", "Os", "Os", "Os", "Os", "Os", "Os", "Os", "Os", "Os", "Os", "Os", "Os", "Os", "Os", "Os", "Os", "Os", "Os", "Os", "Os", "Os", "Os", "Os", "Os", "Os", "Os", "Os", "Os", "Os", "Os", "Os", "Os", "Os", "Os", "Os", "Os", "Os", "Os", "Os", "Os", "Os", "Os", "Os"], "positions_angstrom": [[-7.68, 8.093, 5.5], [3.882, 8.093, 5.5], [-1.899, 8.093, 5.5], [-1.899, 12.255, 5.5], [-7.68, 12.255, 5.5], [-1.899, 4.115, 5.5], [0.201, 10.174, 6.038], [-5.58, 10.174, 6.038], [0.201, 2.034, 6.038], [-3.05, 14.244, 6.349], [2.731, 6.104, 6.349], [-3.05, 6.104, 6.349], [-6.023, 8.187, 6.476], [5.54, 8.187, 6.476], [-0.242, 8.187, 6.476], [-6.023, 12.161, 6.476], [-0.242, 4.021, 6.476], [-0.242, 12.161, 6.476], [-3.032, 10.174, 6.189], [-8.813, 10.174, 6.189], [2.749, 10.174, 6.189], [-5.636, 14.243, 6.472], [0.145, 6.104, 6.472], [-5.636, 6.104, 6.472], [-4.126, 12.039, 7.608], [1.655, 3.899, 7.608], [-4.126, 3.899, 7.608], [-4.126, 8.309, 7.608], [-9.907, 8.309, 7.608], [1.655, 8.309, 7.608], [-1.138, 8.389, 8.194], [-6.919, 8.389, 8.194], [4.643, 8.389, 8.194], [-1.138, 11.958, 8.194], [-6.919, 11.958, 8.194], [-1.138, 3.819, 8.194], [-8.516, 6.104, 8.876], [3.046, 6.104, 8.876], [-2.735, 6.104, 8.876], [-5.62, 10.174, 9.342], [0.161, 2.034, 9.342], [0.161, 10.174, 9.342], [-2.946, 8.123, 9.261], [-8.727, 8.123, 9.261], [2.835, 8.123, 9.261], [-2.946, 12.225, 9.261], [2.835, 4.086, 9.261], [-2.946, 4.086, 9.261], [-5.932, 6.104, 9.324], [-5.932, 14.243, 9.324], [-0.151, 6.104, 9.324], [-2.992, 10.174, 9.632], [-8.772, 10.174, 9.632], [2.79, 10.174, 9.632], [-4.524, 12.51, 10.546], [1.257, 4.371, 10.546], [-4.524, 4.371, 10.546], [-10.305, 7.838, 10.546], [1.257, 7.838, 10.546], [-4.524, 7.838, 10.546], [-7.443, 7.892, 10.967], [4.125, 7.881, 10.974], [-1.638, 7.859, 10.965], [-1.647, 12.461, 10.957], [-7.44, 12.459, 10.973], [-1.63, 4.339, 10.943], [-0.09, 10.168, 11.859], [-5.822, 10.178, 11.898], [-0.064, 2.023, 11.87], [-3.026, 14.214, 12.14], [2.761, 6.085, 12.179], [-3.031, 6.098, 12.16], [-5.796, 8.113, 12.184], [5.75, 8.119, 12.183], [-0.026, 8.127, 12.188], [-5.816, 12.223, 12.198], [-0.008, 4.086, 12.188], [-0.017, 12.206, 12.177], [-2.801, 10.157, 12.231], [-8.553, 10.164, 12.148], [-2.759, 2.058, 12.142], [-5.691, 14.249, 12.538], [0.18, 6.11, 12.549], [-5.715, 6.093, 12.513], [-4.115, 12.046, 13.398], [1.72, 3.782, 13.381], [-4.061, 3.791, 13.385], [-4.106, 8.28, 13.38], [-9.916, 8.43, 13.481], [1.649, 8.526, 13.516], [-1.249, 8.295, 13.85], [-7.042, 8.396, 13.874], [4.511, 8.271, 13.894], [-1.244, 12.031, 13.861], [-7.048, 12.03, 13.924], [-1.267, 3.842, 13.79], [-8.585, 6.118, 14.662], [2.86, 6.133, 14.74], [-2.738, 6.08, 14.68], [-5.664, 10.155, 14.996], [0.051, 1.999, 14.96], [-0.028, 10.172, 15.008], [-2.943, 8.102, 15.108], [-8.695, 8.117, 15.083], [2.831, 8.155, 15.138], [-2.938, 12.206, 15.068], [2.752, 4.068, 15.144], [-2.9, 4.081, 15.08], [-5.883, 6.042, 14.979], [-5.931, 14.2, 15.004], [-0.14, 6.159, 15.006], [-2.998, 10.155, 15.048], [-8.728, 10.181, 15.585], [-2.532, 2.081, 15.595], [-4.716, 12.319, 16.107], [0.816, 4.091, 15.842], [-4.736, 4.105, 15.877], [-10.447, 7.965, 16.211], [0.971, 8.146, 16.157], [-4.742, 7.868, 16.014], [-0.386, 19.784, 17.898], [-3.364, 15.615, 17.902], [-5.98, 14.394, 18.096], [-2.654, 21.339, 17.918], [-2.97, 18.436, 17.818], [-5.594, 17.128, 17.927], [-8.14, 15.969, 17.988], [-4.976, 23.041, 17.962], [-5.25, 20.205, 17.827], [-8.022, 18.734, 17.782], [-10.547, 17.53, 17.957], [-7.398, 24.517, 17.9], [-7.663, 21.773, 17.868], [-10.305, 20.48, 17.875], [-12.904, 19.322, 17.933], [-9.595, 26.192, 17.984], [-10.013, 23.43, 17.915], [-12.676, 22.09, 17.952], [-3.664, 12.71, 17.911], [-0.786, 16.697, 17.9], [-5.237, 12.856, 20.036], [-2.351, 16.959, 19.934], [-4.934, 15.76, 20.045], [-7.591, 14.485, 20.068], [-2.06, 19.779, 19.927], [-4.649, 18.613, 19.896], [-7.254, 17.42, 19.964], [-9.84, 16.148, 20.033], [-4.374, 21.424, 19.957], [-6.985, 20.191, 19.868], [-9.56, 19.003, 19.924], [-12.188, 17.77, 19.978], [-6.683, 23.05, 19.982], [-9.285, 21.836, 19.934], [-11.883, 20.612, 19.973], [-14.478, 19.415, 19.991], [-8.983, 24.665, 19.978], [-11.611, 23.451, 19.985], [-2.656, 14.103, 19.985], [0.23, 18.176, 19.95], [-0.421, 19.672, 22.104], [-3.312, 15.602, 22.104], [-5.913, 14.381, 22.104], [-2.733, 21.299, 22.104], [-3.022, 18.451, 22.104], [-5.624, 17.23, 22.104], [-8.225, 16.009, 22.104], [-5.046, 22.927, 22.104], [-5.335, 20.079, 22.104], [-7.936, 18.858, 22.104], [-10.538, 17.637, 22.104], [-7.358, 24.555, 22.104], [-7.647, 21.706, 22.104], [-10.249, 20.486, 22.104], [-12.85, 19.265, 22.104], [-9.671, 26.183, 22.104], [-9.96, 23.334, 22.104], [-12.561, 22.113, 22.104], [-3.6, 12.753, 22.104], [-0.71, 16.823, 22.104], [-5.238, 12.889, 24.259], [-2.348, 16.958, 24.259], [-4.949, 15.738, 24.259], [-7.551, 14.517, 24.259], [-2.059, 19.807, 24.259], [-4.66, 18.586, 24.259], [-7.262, 17.366, 24.259], [-9.863, 16.145, 24.259], [-4.371, 21.435, 24.259], [-6.973, 20.214, 24.259], [-9.574, 18.993, 24.259], [-12.176, 17.772, 24.259], [-6.684, 23.063, 24.259], [-9.285, 21.842, 24.259], [-11.887, 20.621, 24.259], [-14.488, 19.4, 24.259], [-8.996, 24.691, 24.259], [-11.598, 23.47, 24.259], [-2.637, 14.11, 24.259], [0.254, 18.179, 24.259]]}, "structure_relaxed_by_DFT": {"cell_angstrom": [[5.781, 8.139, 0.0], [-11.562, 8.139, 0.0], [0.0, 0.0, 29.759]], "elements": ["O", "O", "O", "O", "O", "O", "O", "O", "O", "Sr", "Sr", "Sr", "Hf", "Hf", "Hf", "Hf", "Hf", "Hf", "Sr", "Sr", "Sr", "O", "O", "O", "O", "O", "O", "O", "O", "O", "O", "O", "O", "O", "O", "O", "O", "O", "O", "Sr", "Sr", "Sr", "Hf", "Hf", "Hf", "Hf", "Hf", "Hf", "Sr", "Sr", "Sr", "O", "O", "O", "O", "O", "O", "O", "O", "O", "O", "O", "O", "O", "O", "O", "O", "O", "O", "Sr", "Sr", "Sr", "Hf", "Hf", "Hf", "Hf", "Hf", "Hf", "Sr", "Sr", "Sr", "O", "O", "O", "O", "O", "O", "O", "O", "O", "O", "O", "O", "O", "O", "O", "O", "O", "O", "Sr", "Sr", "Sr", "Hf", "Hf", "Hf", "Hf", "Hf", "Hf", "Sr", "Sr", "Sr", "O", "O", "O", "O", "O", "O", "O", "O", "O", "Os", "Os", "Os", "Os", "Os", "Os", "Os", "Os", "Os", "Os", "Os", "Os", "Os", "Os", "Os", "Os", "Os", "Os", "Os", "Os", "Os", "Os", "Os", "Os", "Os", "Os", "Os", "Os", "Os", "Os", "Os", "Os", "Os", "Os", "Os", "Os", "Os", "Os", "Os", "Os", "Os", "Os", "Os", "Os", "Os", "Os", "Os", "Os", "Os", "Os", "Os", "Os", "Os", "Os", "Os", "Os", "Os", "Os", "Os", "Os", "Os", "Os", "Os", "Os", "Os", "Os", "Os", "Os", "Os", "Os", "Os", "Os", "Os", "Os", "Os", "Os", "Os", "Os", "Os", "Os"], "positions_angstrom": [[-7.68, 8.093, 5.5], [3.882, 8.093, 5.5], [-1.899, 8.093, 5.5], [-1.899, 12.255, 5.5], [-7.68, 12.255, 5.5], [-1.899, 4.115, 5.5], [0.201, 10.174, 6.038], [-5.58, 10.174, 6.038], [0.201, 2.034, 6.038], [-3.05, 14.244, 6.349], [2.731, 6.104, 6.349], [-3.05, 6.104, 6.349], [-6.023, 8.187, 6.476], [5.54, 8.187, 6.476], [-0.242, 8.187, 6.476], [-6.023, 12.161, 6.476], [-0.242, 4.021, 6.476], [-0.242, 12.161, 6.476], [-3.032, 10.174, 6.189], [-8.813, 10.174, 6.189], [2.749, 10.174, 6.189], [-5.636, 14.243, 6.472], [0.145, 6.104, 6.472], [-5.636, 6.104, 6.472], [-4.126, 12.039, 7.608], [1.655, 3.899, 7.608], [-4.126, 3.899, 7.608], [-4.126, 8.309, 7.608], [-9.907, 8.309, 7.608], [1.655, 8.309, 7.608], [-1.138, 8.389, 8.194], [-6.919, 8.389, 8.194], [4.643, 8.389, 8.194], [-1.138, 11.958, 8.194], [-6.919, 11.958, 8.194], [-1.138, 3.819, 8.194], [-8.516, 6.104, 8.876], [3.046, 6.104, 8.876], [-2.735, 6.104, 8.876], [-5.62, 10.174, 9.342], [0.161, 2.034, 9.342], [0.161, 10.174, 9.342], [-2.946, 8.123, 9.261], [-8.727, 8.123, 9.261], [2.835, 8.123, 9.261], [-2.946, 12.225, 9.261], [2.835, 4.086, 9.261], [-2.946, 4.086, 9.261], [-5.932, 6.104, 9.324], [-5.932, 14.243, 9.324], [-0.151, 6.104, 9.324], [-2.992, 10.174, 9.632], [-8.772, 10.174, 9.632], [2.79, 10.174, 9.632], [-4.524, 12.51, 10.546], [1.257, 4.371, 10.546], [-4.524, 4.371, 10.546], [-10.305, 7.838, 10.546], [1.257, 7.838, 10.546], [-4.524, 7.838, 10.546], [-7.448, 7.884, 10.947], [4.122, 7.867, 10.948], [-1.653, 7.875, 10.948], [-1.651, 12.467, 10.936], [-7.445, 12.473, 10.95], [-1.64, 4.345, 10.918], [-0.093, 10.174, 11.82], [-5.848, 10.18, 11.858], [-0.088, 2.022, 11.841], [-3.039, 14.213, 12.115], [2.733, 6.092, 12.171], [-3.033, 6.096, 12.146], [-5.804, 8.119, 12.172], [5.733, 8.123, 12.169], [-0.034, 8.14, 12.186], [-5.834, 12.223, 12.186], [-0.017, 4.082, 12.178], [-0.017, 12.203, 12.168], [-2.791, 10.15, 12.212], [-8.552, 10.186, 12.153], [-2.765, 2.058, 12.164], [-5.682, 14.248, 12.511], [0.121, 6.118, 12.515], [-5.744, 6.094, 12.498], [-4.141, 12.002, 13.392], [1.696, 3.789, 13.344], [-4.09, 3.792, 13.372], [-4.139, 8.327, 13.379], [-9.931, 8.448, 13.447], [1.62, 8.524, 13.481], [-1.303, 8.366, 13.827], [-7.052, 8.419, 13.845], [4.495, 8.268, 13.86], [-1.286, 11.967, 13.83], [-7.066, 12.033, 13.889], [-1.281, 3.848, 13.765], [-8.608, 6.117, 14.624], [2.808, 6.137, 14.675], [-2.791, 6.101, 14.63], [-5.673, 10.184, 14.956], [0.04, 1.989, 14.942], [0.042, 10.183, 14.974], [-2.97, 8.108, 15.098], [-8.705, 8.135, 15.018], [2.817, 8.139, 15.137], [-2.958, 12.209, 15.036], [2.72, 4.092, 15.134], [-2.894, 4.102, 15.08], [-5.876, 6.028, 14.96], [-5.945, 14.218, 14.959], [-0.142, 6.146, 14.968], [-3.118, 10.158, 15.226], [-8.745, 10.189, 15.545], [-2.566, 2.083, 15.535], [-4.737, 12.346, 16.112], [0.8, 4.072, 15.797], [-4.726, 4.111, 15.85], [-10.423, 7.966, 16.185], [0.948, 8.113, 16.102], [-4.807, 7.896, 16.022], [-0.33, 19.782, 17.856], [-3.309, 15.611, 17.872], [-5.971, 14.396, 18.04], [-2.614, 21.315, 17.87], [-2.942, 18.441, 17.787], [-5.551, 17.097, 17.898], [-8.086, 15.951, 17.928], [-4.96, 23.036, 17.908], [-5.204, 20.19, 17.8], [-8.0, 18.73, 17.751], [-10.505, 17.505, 17.917], [-7.4, 24.467, 17.874], [-7.62, 21.772, 17.82], [-10.258, 20.469, 17.848], [-12.875, 19.334, 17.888], [-9.52, 26.177, 17.913], [-9.967, 23.413, 17.882], [-12.64, 22.042, 17.904], [-3.619, 12.699, 17.898], [-0.702, 16.675, 17.832], [-5.208, 12.848, 19.973], [-2.296, 16.951, 19.868], [-4.898, 15.746, 19.982], [-7.571, 14.474, 19.987], [-2.021, 19.765, 19.88], [-4.619, 18.595, 19.86], [-7.221, 17.399, 19.906], [-9.803, 16.133, 19.967], [-4.333, 21.42, 19.898], [-6.938, 20.184, 19.83], [-9.536, 18.986, 19.88], [-12.154, 17.75, 19.917], [-6.654, 23.033, 19.928], [-9.252, 21.821, 19.885], [-11.836, 20.598, 19.919], [-14.437, 19.392, 19.932], [-8.948, 24.662, 19.926], [-11.582, 23.442, 19.927], [-2.614, 14.102, 19.919], [0.274, 18.156, 19.888], [-0.385, 19.66, 21.992], [-3.276, 15.591, 21.992], [-5.877, 14.37, 21.992], [-2.698, 21.288, 21.992], [-2.987, 18.44, 21.992], [-5.588, 17.219, 21.992], [-8.19, 15.998, 21.992], [-5.01, 22.916, 21.992], [-5.299, 20.068, 21.992], [-7.901, 18.847, 21.992], [-10.502, 17.626, 21.992], [-7.323, 24.544, 21.992], [-7.612, 21.695, 21.992], [-10.213, 20.474, 21.992], [-12.815, 19.254, 21.992], [-9.635, 26.172, 21.992], [-9.924, 23.323, 21.992], [-12.526, 22.102, 21.992], [-3.565, 12.742, 21.992], [-0.674, 16.812, 21.992], [-5.203, 12.878, 24.148], [-2.312, 16.947, 24.148], [-4.914, 15.726, 24.148], [-7.515, 14.506, 24.148], [-2.023, 19.796, 24.148], [-4.625, 18.575, 24.148], [-7.226, 17.354, 24.148], [-9.828, 16.134, 24.148], [-4.336, 21.424, 24.148], [-6.937, 20.203, 24.148], [-9.539, 18.982, 24.148], [-12.14, 17.761, 24.148], [-6.648, 23.052, 24.148], [-9.25, 21.831, 24.148], [-11.851, 20.61, 24.148], [-14.453, 19.389, 24.148], [-8.961, 24.68, 24.148], [-11.562, 23.459, 24.148], [-2.602, 14.099, 24.148], [0.289, 18.168, 24.148]]}, "notes_on_the_results": {"warnings": ["The ceramic's top, from which the height is taken, is at its highest O, and 0.21 Å above the bare face's. Of the atoms in its outer 1 Å, 5 of 12 O have risen by 0.10 to 0.21 Å, 3 of 6 Hf have risen by 0.11 to 0.14 Å, 6 of 12 O have sunk by 0.12 to 0.37 Å and 6 of 6 Sr have sunk by 0.15 to 0.36 Å. The rest have kept their heights within 0.1 Å."]}, "run_times": ["search of a film's placings with PET-MAD (200 atoms): 308 s on 16 vCPUs (AMD EPYC).", "r²SCAN+rVV10 relaxation of a slab, 5 runs (80 to 200 atoms): 135 to 1,066 s each on 16 vCPUs (AMD EPYC).", "r²SCAN+rVV10 levels of a slab (200 atoms): 254 s on 16 vCPUs (AMD EPYC)."]}